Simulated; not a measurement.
{"formula": "Pt9Ga2Sn", "space_group": "P4/mmm", "property": "orbital make-up of the electronic states", "method": {"name": "r²SCAN, with Löwdin's projections of the states", "program": "our DFT code", "known_error": "In our tests on 61 crystals, our DFT code and VASP agreed within 0.05 eV on a centre and 1 point on a share nine times in ten, but another choice of orbitals often changes a share by 10 to 60% of itself, and typically moves a centre by 0.1 eV, or by 0.3 for an early metal's d and 0.7 for a metal's p."}, "notes": ["Our DFT code projects the states on free atoms' orbitals, made orthogonal by Löwdin's method, and our own script averages over energy, so counts and shares are approximate.", "A shell's centre is the mean energy of the middle 80% of its filled states, over all its element's atoms, and its marks are the means around their 10% and 90% points. Its count includes its share of the bonds, so a formally empty shell has one too.", "Energies are from the Fermi level, and states are counted down to −12 eV, or −17 for Ga 4s, Ga 4p, Sn 5s and Sn 5p. A shell may have gaps between its marks, so its centre is a mean and needn't be a level. Weight in a distant band can pull a mark far out, and the centre too.", "Densities of states are of both spins, and are converged to about 5%, except beside narrow peaks and in dips. Those at the Fermi level are averaged over about 0.1 eV, so beside a steep edge they take in its tail.", "The rest of the states lies in shells that aren't named, such as most elements' outer s, or in no orbital, as between the atoms. Most metals' empty p shells aren't projected on, so their neighbours' counts and shares take in part of that weight.", "These states are calculated without spin–orbit coupling, which would split Pt 5d and Sn 5p."], "structure": {"cell": {"a": 3.948, "c": 11.841}, "sites": [["Pt", "1a", 0, 0, 0], ["Pt", "2e", 0, 0.5, 0.5], ["Pt", "2g", 0, 0, 0.337], ["Pt", "4i", 0, 0.5, 0.1748], ["Ga", "2h", 0.5, 0.5, 0.3384], ["Sn", "1c", 0.5, 0.5, 0]], "relaxed_in": "r²SCAN", "starting_structure": "a calculated one from the Alexandria database"}, "values": {"filled_shells": {"Pt 5d": {"electrons_per_atom": 9.0, "centre_eV": -3.42, "lower_mark_eV": -6.0, "upper_mark_eV": -1.1}, "Ga 4s": {"electrons_per_atom": 1.3, "centre_eV": -6.7, "lower_mark_eV": -9.6, "upper_mark_eV": -0.7}, "Ga 4p": {"electrons_per_atom": 2.1, "centre_eV": -4.96, "lower_mark_eV": -7.8, "upper_mark_eV": -1.8}, "Sn 5s": {"electrons_per_atom": 1.5, "centre_eV": -7.88, "lower_mark_eV": -10.7, "upper_mark_eV": -0.9}, "Sn 5p": {"electrons_per_atom": 2.5, "centre_eV": -5.28, "lower_mark_eV": -7.8, "upper_mark_eV": -1.9}}, "states_at_the_fermi_level_per_eV_per_atom": 0.51, "mean_states_per_eV_per_atom_in_ranges_from_the_fermi_level": {"−1.5 to 0 eV": 0.82, "−0.3 to 0 eV": 0.56, "0 to 0.3 eV": 0.41, "0 to 1.5 eV": 0.29}, "shares_at_the_fermi_level_percent": {"Pt 5d": 98, "the rest": 1}, "states_at_the_fermi_level_per_eV_per_atom_of_its_element": {"Pt 5d": 0.67, "Ga 4s": 0.005, "Ga 4p": 0.01, "Sn 5s": 0.002, "Sn 5p": 0.014}}, "ground_state": {"method": "r²SCAN", "program": "our DFT code", "energy_above_hull_meV_per_atom": 8, "magnetic_order": "none"}, "notes_on_the_results": {"notes": ["Within 1.5 eV of the Fermi level the density of states, per eV and atom and averaged over about 0.1 eV, is highest (1.33) at the lower end of that range. Within 1.5 eV of the Fermi level it is lowest (0.087) at +0.65 eV."]}, "run_times": {"this_property": ["Our DFT code, r²SCAN single point with density of states (12 atoms, 243 k-points, 1,734-point k-mesh for the density of states): 19 s on 16 vCPUs (AMD EPYC)."]}}